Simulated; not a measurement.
{"formula": "Ba2NbO3N", "space_group": "Immm", "property": "elastic stiffness", "method": {"name": "r²SCAN, from the stresses under strains of about 1% with the atoms relaxed, at 0 K", "program": "dft", "known_error": "In our tests of r²SCAN on semiconductors and insulators without moments, the bulk modulus was typically 6% from the measured one (167 crystals), and the shear modulus 4%, mostly too high (57)."}, "notes": ["The constants are the independent ones, in Voigt's notation, with x along a and y in the plane of a and b.", "The first three moduli are a polycrystal's, as Hill's means of Reuss's and Voigt's bounds, and they give the sound speeds and the Debye temperature. The hydrostatic bulk modulus is a single crystal's, in the limit of zero pressure. The minimum conductivity is Cahill's estimate of what vibrations alone would carry in the same solid fully disordered, at high temperature, and isn't the crystal's.", "An elastically stable crystal can still have unstable vibrations."], "caution": "The crystal's structure or ground state is in some doubt; see the notes after the results.", "values": {"bulk_modulus_GPa": 120, "shear_modulus_GPa": 61.3, "young_modulus_GPa": 157, "poisson_ratio": 0.28, "elastically_stable": true, "elastic_constants_GPa": {"C11": 236, "C12": 70.6, "C13": 70.6, "C22": 265, "C23": 60.6, "C33": 185, "C44": 40.0, "C55": 40.4, "C66": 84.6}, "density_g_per_cm3": 6.27, "hydrostatic_bulk_modulus_GPa": 118, "bulk_modulus_bounds_GPa": [118, 121], "shear_modulus_bounds_GPa": [57.3, 65.3], "universal_anisotropy_index": 0.71, "bulk_over_shear_modulus": 1.95, "young_moduli_along_x_y_z_GPa": [200, 234, 158], "linear_compressibilities_along_x_y_z_per_TPa": [2.45, 2.27, 3.72], "longitudinal_sound_speed_km_per_s": 5.67, "transverse_sound_speed_km_per_s": 3.13, "mean_sound_speed_km_per_s": 3.48, "debye_temperature_K": 410, "minimum_lattice_thermal_conductivity_W_per_m_K": 1.0}, "structure": {"cell": {"a": 4.102, "b": 4.116, "c": 13.481}, "sites": [["Ba", "4i", 0, 0, 0.3546], ["Nb", "2a", 0, 0, 0], ["O", "2b", 0, 0.5, 0.5], ["O", "4i", 0, 0, 0.1511], ["N", "2d", 0.5, 0, 0.5]], "relaxed_in": "r²SCAN", "starting_structure": "a calculated one from the Alexandria database"}, "ground_state": {"method": "r²SCAN", "program": "dft", "energy_above_hull_meV_per_atom": 44, "magnetic_order": "none"}, "notes_on_the_results": {"notes": ["The remaining notes are on the crystal's structure and ground state.", "The crystal lies 44 meV per atom above another structure of this formula, one from OQMD in space group Cmcm.", "At its size, the gap in r²SCAN is typically 20 to 40% too narrow, by our tests, and can be under half the real one."]}, "run_times": {"this_property": ["r²SCAN relaxation in a fixed cell for the elastic constants, 7 runs (7 atoms, 480 k-points): from 10 s (1 step) to 25 s (4 steps) on 16 vCPUs (Intel Xeon), summing to 2.2 min."]}}